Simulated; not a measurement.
{"formula": "GeNb(PO4)3", "space_group": "R3c", "property": "phonon spectrum", "method": {"name": "harmonic phonons by finite displacements in r²SCAN", "program": "Our DFT code for the forces and phonopy 4.13 for the interpolation, with our own scripts for the force constants and sums", "known_error": "In our tests of r²SCAN, 11 of 136 crystals with a measured structure had an imaginary mode, and in 7 crystals whose lowest mode was at 20i to 73i cm⁻¹, VASP's lay within 9 cm⁻¹ of it."}, "notes": ["The force constants are from frozen waves at 4 distinct wavevectors, on a superlattice that is at least 16 Å across.", "The LO–TO splitting is from Born charges and ε∞ found by perturbation theory in our DFT code with r²SCAN.", "The zone's boundary is listed only where a wave doubles the cell.", "The dispersion's lines are in the reciprocal axes of the conventional cell, and run from Γ up to the wave that doubles the primitive cell. A point with * is interpolated, which is least sure for the lowest branches, and can make a real mode imaginary. At ζ = 0 the longitudinal modes have their shift for that direction. Only the lowest and the highest modes are listed, and … stands for the rest.", "A negative frequency is an imaginary one.", "Wavevectors q are in the reciprocal axes of the conventional cell.", "The remaining notes are on the crystal's structure and ground state.", "In a wide-gap oxide of Ti, V, Nb, Ta, Mo or W, the gap in r²SCAN is typically 0 to 15% below the measured edge of absorption, by our tests."], "caution": "Some of these results are doubtful; see the notes after them.", "values": {"has_imaginary_modes": true, "most_imaginary_frequency_cm-1": -41, "most_imaginary_at": "Γ", "highest_frequency_cm-1": 1289, "optical_frequencies_at_gamma_cm-1": [-41, -5, -5, 115, 115, 119, 129, 129, 154, 164, 164, 173, 178, 180, 180, 192, 195, 195, 207, 218, 218, 220, 247, 247, 267, 271, 271, 275, 280, 280, 282, 299, 299, 317, 317, 321, 321, 324, 324, 341, 341, 366, 371, 371, 384, 394, 394, 416, 416, 425, 425, 426, 449, 450, 450, 450, 461, 527, 527, 557, 557, 558, 564, 568, 568, 582, 599, 603, 603, 629, 636, 636, 668, 668, 676, 927, 927, 937, 941, 941, 1038, 1038, 1044, 1054, 1054, 1072, 1072, 1090, 1090, 1105, 1121, 1125, 1125, 1137, 1137, 1153, 1224, 1259, 1289], "frequencies_at_zone_boundary_cm-1": {"q = (1/2, 0, 1/2)": [-29, -29, 52, 52, 79, 79, 108, 108, 119, 119, 124, 124, 157, 157, 174, 174, 180, 180, 199, 199, 216, 216, 221, 221, 237, 237, 249, 249, 257, 257, 276, 276, 282, 282, 294, 294, 316, 316, 332, 332, 340, 340, 353, 353, 366, 366, 386, 386, 402, 402, 416, 416, 432, 432, 435, 435, 443, 443, 458, 458, 537, 537, 551, 551, 566, 566, 577, 577, 587, 587, 597, 597, 645, 645, 651, 651, 668, 668, 932, 932, 938, 938, 1014, 1014, 1044, 1044, 1058, 1058, 1086, 1086, 1089, 1089, 1112, 1112, 1129, 1129, 1141, 1141, 1231, 1231, 1278, 1278], "q = (0, 0, 3/2)": [34, 34, 80, 80, 80, 80, 110, 110, 110, 110, 138, 138, 155, 155, 155, 155, 177, 177, 205, 205, 217, 217, 217, 217, 227, 227, 260, 260, 260, 260, 279, 279, 279, 279, 299, 299, 324, 324, 324, 324, 327, 327, 357, 357, 357, 357, 400, 400, 400, 400, 407, 407, 438, 438, 438, 438, 448, 448, 458, 458, 547, 547, 547, 547, 562, 562, 584, 584, 584, 584, 591, 591, 655, 655, 655, 655, 659, 659, 933, 933, 933, 933, 1028, 1028, 1045, 1045, 1045, 1045, 1085, 1085, 1085, 1085, 1122, 1122, 1130, 1130, 1130, 1130, 1233, 1233, 1280, 1280], "q = (0, 1/2, 1)": [34, 45, 58, 81, 83, 89, 92, 101, 102, 120, 125, 126, 134, 136, 139, 157, 163, 172, 186, 196, 208, 227, 229, 241, 242, 255, 257, 267, 269, 273, 276, 279, 282, 292, 296, 306, 310, 314, 318, 327, 331, 344, 354, 355, 363, 363, 382, 384, 399, 403, 407, 408, 423, 427, 440, 442, 445, 451, 454, 454, 530, 545, 551, 559, 562, 566, 567, 575, 576, 597, 600, 602, 640, 640, 655, 659, 662, 667, 927, 928, 931, 944, 1008, 1023, 1041, 1050, 1053, 1055, 1068, 1087, 1089, 1094, 1115, 1117, 1128, 1135, 1139, 1145, 1228, 1230, 1276, 1280]}, "dispersion_cm-1": {"(ζ, 0, 0)": {"ζ = 0": [-41, -5, 0, 0, 0, 4, 115, 115, 119, 129, 129, 154, 164, 165, 173, 178, 180, 184, "…", 1153, 1224, 1243, 1259, 1289], "ζ = 3/4*": [-14, 22, 63, 64, 79, 82, 96, 101, 122, 122, 134, 135, 139, 159, 162, "…", 1142, 1229, 1231, 1277, 1282], "ζ = 3/2": [34, 45, 58, 81, 83, 89, 92, 101, 102, 120, 125, 126, 134, 136, 139, "…", 1145, 1228, 1230, 1276, 1280]}, "(ζ, ζ, 0)": {"ζ = 0": [-41, -5, 0, 0, 0, 4, 115, 115, 119, 129, 129, 154, 164, 165, 173, 178, 180, 184, "…", 1153, 1224, 1243, 1259, 1289], "ζ = 1/3*": [-14, 27, 52, 61, 66, 80, 88, 101, 113, 123, 125, 134, 142, 155, 158, "…", 1143, 1229, 1231, 1277, 1279], "ζ = 1/2": [34, 45, 58, 81, 83, 89, 92, 101, 102, 120, 125, 126, 134, 136, 139, "…", 1145, 1228, 1230, 1276, 1280]}, "(0, 0, ζ)": {"ζ = 0": [-41, -5, -5, 0, 0, 0, 115, 115, 119, 129, 129, 154, 164, 164, 173, 180, 180, 180, 192, 195, 195, 207, 218, 218, "…", 1137, 1137, 1224, 1226, 1278, 1289], "ζ = 3/4*": [-25, 36, 39, 39, 61, 61, 104, 104, 117, 133, 133, 154, 154, 157, 164, 177, 177, 182, 199, 199, 199, 215, "…", 1135, 1135, 1229, 1229, 1278, 1286], "ζ = 3/2": [34, 34, 80, 80, 80, 80, 110, 110, 110, 110, 138, 138, 155, 155, 155, 155, 177, 177, 205, 205, 217, 217, 217, 217, 227, 227, 260, 260, 260, 260, 279, 279, 279, 279, 299, 299, 324, 324, 324, 324, 327, 327, 357, 357, 357, 357, "…", 1085, 1085, 1085, 1085, 1122, 1122, 1130, 1130, 1130, 1130, 1233, 1233, 1280, 1280]}}, "density_of_states": {"bin_width_cm-1": 100, "percent_of_modes": [6, 12, 15, 13, 11, 11, 7, 0, 0, 4, 10, 6, 4], "percent_imaginary": 0.5}, "mean_frequency_cm-1": null, "zero_point_energy_meV_per_atom": null, "vibrational_entropy_J_per_K_mol_atoms": null, "isochoric_heat_capacity_J_per_K_mol_atoms": null}, "structure": {"cell": {"a": 8.474, "c": 21.699}, "sites": [["Ge", "6a", 0, 0, -0.0007], ["Nb", "6a", 0, 0, 0.2169], ["P", "18b", 0.0231, 0.2924, 0.104], ["O", "18b", 0.0166, 0.2045, 0.7625], ["O", "18b", 0.0523, 0.2049, 0.0472], ["O", "18b", 0.1606, 0.4732, 0.828], ["O", "18b", 0.193, 0.4747, 0.1131]], "relaxed_in": "r²SCAN", "starting_structure": "a calculated one from the Materials Project"}, "ground_state": {"method": "r²SCAN", "program": "our DFT code", "energy_above_hull_meV_per_atom": 1, "magnetic_order": "none"}, "notes_on_the_results": {"notes": ["There are imaginary modes at 2 of the 4 wavevectors that were calculated. The lowest calculated mode is 41i cm⁻¹ at Γ. It has 97% of its kinetic energy on O, and moves the atoms mostly perpendicular to c. O moves furthest. So the crystal would distort at 0 K, unless zero-point motion prevents it. Heat can make such a structure stable, which harmonic phonons can't show.", "The optical frequencies at Γ are without the shift of the longitudinal modes, which takes none above the highest.", "The sums over the modes don't count as values, since they need every mode to be real. With every imaginary mode, which is 0.5% of all, taken as a real one of the same size, the sums over the zone give a mean frequency of 517 cm⁻¹, a zero-point energy of 96.1 meV per atom, and at 298 K an entropy of 16.1 and a heat capacity of 15.8 J/(K·mol of atoms). The lowest gap in the spectrum runs from 462 to 527 cm⁻¹."]}, "run_times": {"this_property": ["Our DFT code, r²SCAN single point (34 atoms, 32 k-points): 30 s on 4 vCPUs (AMD EPYC).", "Our DFT code, r²SCAN single point, 153 runs: from 12 s (34 atoms, 32 k-points) to 35 s (68 atoms, 16 k-points) on 16 vCPUs (AMD EPYC), summing to 57 min.", "Our DFT code, r²SCAN DFPT permittivity and Born charges with their ground state (34 atoms, 3×3×3 k-mesh, further k-points of its own for the field's response): 5 s on one H100 GPU.", "phonopy, phonon spectrum and thermal properties from given force constants (34 atoms): 10 s on 4 vCPUs (AMD EPYC).", "phonopy, phonon density of states from given force constants (34 atoms): 5 s on 4 vCPUs (AMD EPYC).", "phonopy, phonon dispersion from given force constants (34 atoms): 2 s on 4 vCPUs (AMD EPYC).", "Together these used 15 vCPU-hours and 5 s of an H100."]}}